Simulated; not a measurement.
{"formula": "CaB12H12", "space_group": "C2/c", "property": "point defect", "of": {"defect": "B vacancy", "site": ["B", "8f", 0.2306, 0.163, 0.7995]}, "method": {"name": "r²SCAN supercell at one k-point, searched from several starting structures in PBEsol, corrected for its size, and set against HSE06's band edges", "program": "VASP 6.6.1, with our DFT code for the band edges and the permittivity, and pydefect 0.10.1 for the correction"}, "notes": ["Only the nearest neighbours are listed, so longer bonds may be left out.", "The remaining notes are on the crystal's structure and ground state.", "The gap in r²SCAN is typically 20 to 30% too narrow, by our tests."], "caution": "Some of these results are doubtful; see the notes after them.", "structure": {"cell": {"a": 6.923, "b": 12.484, "c": 10.692, "beta": 90.61}, "sites": [["Ca", "4e", 0, 0.1703, 0.25], ["B", "8f", 0.0371, 0.163, 0.9066], ["B", "8f", 0.083, 0.0486, 0.8133], ["B", "8f", 0.0837, 0.2783, 0.8137], ["B", "8f", 0.1558, 0.2337, 0.6639], ["B", "8f", 0.1586, 0.0917, 0.6622], ["B", "8f", 0.2306, 0.163, 0.7995], ["H", "8f", 0.0679, 0.1628, 0.0167], ["H", "8f", 0.1055, 0.3378, 0.1625], ["H", "8f", 0.1448, 0.3599, 0.8573], ["H", "8f", 0.1481, 0.0309, 0.3612], ["H", "8f", 0.2297, 0.4575, 0.3987], ["H", "8f", 0.2347, 0.2155, 0.3988]], "relaxed_in": "r²SCAN", "starting_structure": "a calculated one from the Materials Project"}, "values": {"stable_charges": null, "transition_levels": null, "formation_energy_with_fermi_level_at_valence_band_top_eV": null, "formation_energy_with_fermi_level_in_mid_gap_eV": null}, "ground_state": {"method": "r²SCAN", "program": "our DFT code", "energy_above_hull_meV_per_atom": 0, "magnetic_order": "none"}, "notes_on_the_results": {"notes": ["Charges from +3 to −1 were calculated, in a supercell of 150 atoms whose images lie 12.1 Å apart. There, at one mean-value k-point, away from Γ, VASP relaxed eleven defect structures with PBEsol, and then, with r²SCAN, the best at each charge that the defect held. A relaxation stops, often at its first step in the second functional, once it is predicted to gain under 4 meV more in the first or 8 meV in the second, and that gain is counted. One that runs out of steps may have up to 50 meV left. The size correction (after Kumagai and Oba) uses a static permittivity of 4.3 to 8.1 by axis. Of three sites it is on the one that is lowest at a charge of +1, by 0.11 and 0.21 eV in PBEsol. Its other charges were started only there, and on another site its levels may differ. Of the six sites that B has, only three were calculated.", "The band edges are HSE06's, by our DFT code, 6.4 eV apart. Aligned by the mean electrostatic potential, HSE06's valence-band top lies 0.51 eV below r²SCAN's, and its conduction-band bottom 0.34 eV above r²SCAN's, whose gap is 5.53 eV with the supercell's settings. Unless it is said below, a deep level stays put while those edges move, so its depth changes by that edge's shift.", "The defect's levels aren't settled, since at a charge of +3 the whole cell rearranged. Started from the same rearrangement, the perfect supercell gains nothing that matters in PBEsol, so the rearrangement is the defect's own, and reaches too far for this cell.", "The study goes on without counting those runs of the defect, so none of the numbers below is settled. That leaves no calculated state at a charge of +3, though one there may be stable. It may lie far lower, so any formation energy below may be far too high, and any charge beyond those that were calculated is a guess. As the Fermi level rises through the gap, the defect's charge goes from +1 to 0, then −1. (+1/0) lies 3.16 eV above the valence-band top and 3.22 eV below the conduction-band bottom. (0/−1) lies 3.56 eV above the valence-band top and 2.82 eV below the conduction-band bottom.", "At a charge of +1, one H atom nearby moves 1.8 Å, into the empty site, and then has 2 B at 1.32 Å, while one other H atom moves 1.3 Å towards the site. At a charge of 0, with one unpaired electron and 65% of the atoms' spin on three B, one H atom nearby moves 1.5 Å, into the empty site, and then has 2 B at 1.28 to 1.35 Å. At a charge of −1, one H atom nearby moves 1.5 Å, into the empty site, and then has 2 B at 1.29 to 1.35 Å.", "Formation energy, not settled: 4.05 eV with the Fermi level in mid-gap (0.89 eV at the valence-band top and 1.23 eV at the conduction-band bottom), with a chemical potential, counted from the element at 0 K, of 0.00 eV for B, in equilibrium with elemental B and solid CaB₆ from the Materials Project. By these energies the crystal can't form from H₂ at 1000 K and 1 bar (−0.71 eV for H), so the growth that needs the least of that gas is taken, whether or not it is the best.", "At a charge of +1 the defect can capture an electron from the conduction-band bottom, which frees 3.22 eV. Its luminescence isn't settled, since its levels aren't, so these numbers are only for information. The atoms then move, by 8.1 amu^½ Å in mass-weighted distance, and give 1.79 eV to phonons, so the emission peaks at 1.43 eV. Of that relaxation, 0.25 eV is the correction for the cell's size, mostly for the ions' polarisation beyond it. The motion and its forces are only those within the cell. By the forces that set off that motion, the phonons' mean energy is 56 meV, and so the Huang–Rhys factor is 32. That makes the band 0.74 eV wide at half its height in the cold, and 0.84 eV at 300 K. The two states' parabolas cross 0.28 eV up, which is the classical barrier to capture without light. Any error in HSE06's gap passes into these energies.", "At a charge of +3 at least one starting structure didn't settle, or rearranged the whole cell, and is left out.", "These further numbers aren't settled. A state at a charge of +3 isn't counted, since the whole cell rearranged. If it is counted, then by r²SCAN's own states, at +3, +2, +1, 0 and −1, (+3/+1) lies 0.49 eV above the valence-band top."], "on_the_method": {"known_error": "This sort of defect wasn't checked systematically, but donors' levels deeper than 0.1 eV were 0.4 eV from measured ones on average, and anion vacancies' 0.6 eV; formation energies were 0.5 eV off for Schottky and Frenkel pairs, nearly all in halides, and a like calculation of neutral oxygen vacancies was 0.8 eV off."}}, "run_times": {"this_property": ["Our DFT code, r²SCAN single point, 2 runs (50 atoms): 9 s (24 k-points) and 12 s (81 k-points) on 16 vCPUs (AMD EPYC).", "Our DFT code, HSE06 single point with band energies (50 atoms, 18 k-points, bands at 3 k-points): 2.2 min on 16 vCPUs (AMD EPYC).", "Our DFT code, r²SCAN single point with band energies (50 atoms, 48 k-points, bands at 4 k-points): 9 s on 16 vCPUs (AMD EPYC).", "Our DFT code, r²SCAN DFPT Γ-point phonons, permittivity and Born charges with their ground state (50 atoms, 24 k-points, further k-points of its own for the field's response): 82 s on 16 vCPUs (AMD EPYC).", "pydefect, finite-size charge corrections, 13 runs: 2 to 3 s each on 4 vCPUs (AMD EPYC), summing to 35 s.", "Its runs, timed or not, include those on the perfect crystal, and any on an element, but not those behind its hull of competing phases."]}}